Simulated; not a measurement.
{"film": "amorphous InGaZnO₄ of low density (5.53 g/cm³)", "defect": "one added H", "series": "Added H atoms in amorphous InGaZnO₄ of low density (5.53 g/cm³), from site to site", "method": "Plane-wave PAW DFT in our DFT code, at the one k-point (¼, ¼, ¼) and at the film's own fixed lattice. r²SCAN found the structures, with the middle of a smooth cutoff at 330 eV in the searches and then at 540 eV. HSE06, DD-PBE0 and HISS are single points at those structures, at 510 eV. DD-PBE0 has 1/ε∞ = 0.292 of exact exchange, by the film's calculated ε∞, and HISS is a double range-separated hybrid. An even number of electrons was relaxed without spin, and then tested for a lower magnetic state in r²SCAN, but in the hybrids only at saddles with a narrow gap. \"HSE06, relaxed\" is no single point, but has each structure converged again in HSE06. At each charge DFT relaxed starting structures about the site, and for a full shell that stayed there a learned potential proposed more. The lowest form at the site was taken, which needn't be the lowest in the cell. Where hops were searched, it then settled, step by step, into any lower minimum that it reaches with its electrons kept, either over less than 0.2 eV or, if that minimum is no hop away, by a way no higher than its lowest hop. Values are for the settled form unless they say otherwise. H was searched throughout one sphere, of radius 3.5 Å about an O, so its forms lie at different places. At +1 it's a hydroxyl. At −1 it was searched as H⁻ on metal, and separately as a hydroxyl beside two electrons that metals trap within 4.2 Å of the H, and a level takes the lower of those in each method unless it says otherwise. That second search mostly began by drawing two metals together as the O between them made way. It had no learned potential, hops or settling, so how fast its form arises is unknown, and charge 0 wasn't started from it. A hop moves an O or H by over 1.5 Å to another site, or changes what an H is bonded to. It keeps any trapped electrons at every minimum and saddle on its way, and in r²SCAN has a barrier back of at least 0.15 eV. Its barrier is r²SCAN's highest saddle over the start, with no zero-point energy or correction for images. Where it has several, those within 0.1 eV of that one were tested too, and some lower ones, as where its prefactor is large. Its rate adds the waiting time over any of them that lengthens the wait by a quarter or more in some method. An untested one may still be the slowest. A rate is along that one way, and counts no time in any minimum but the start. A hop's end may fall further. A single hop may be undone, so these aren't the activation energies of diffusion. Climbing-image nudged elastic bands (NEBs) ran towards the likeliest neighbouring minima. A saddle was sought at each hump, and any that converged was relaxed down both sides, until saddles, or NEBs with no hump, joined the two ends, or a few rounds had run. The lowest hops found are given, with each sort of end in turn. Rates are from harmonic transition-state theory with quantum modes and no thermal expansion, times Skodje and Truhlar's tunnelling factor for a parabolic barrier. A prefactor is one saddle's rate divided by exp(−barrier/kT), so it includes the zero-point energy, which the barrier leaves out. Every method's rate has r²SCAN's prefactor, in which any other mode within 15 cm⁻¹ of zero counts as 15. The modes are the whole cell's, at the lower cutoff. Structures and charges are r²SCAN's. In, Ga and Zn count as bonded to O within 2.65, 2.35 and 2.5 Å, and to H within 2.45, 2.2 and 2.25. A bond to O is broken or made if it passes that by 0.15 Å on both sides. Coordinates are in Å from the O, the vacant site, the H or the middle of two H.", "film's_making": "The film is modelled by 8 cubic, periodic and stoichiometric cells of 168 atoms, with no surface and no hydrogen of their own. A learned potential cooled each from a melt, at 10 K/ps from 1,900 to 700 K, in a swollen box that it then released, which left it less dense, with wider voids. r²SCAN relaxed the cells to zero pressure, though a cube keeps a shear stress of about 1 GPa, and aged them: it put a vacancy (neutral, and +2) or a proton at each O, or a hydride beside each metal atom, relaxed, undid that and relaxed again, and kept any form that was over 0.04 eV lower with no O–O or metal–metal bond. A wider search can still find lower ones. A sputtered or ALD film isn't made so, and its structure may differ.", "known_errors": "At 34 sites r²SCAN's search was repeated with twice the effort and another seed. Of their 50 lowest barriers, 37 stayed within 0.05 eV. The rest moved by a median of 24%, and three several-fold, mostly as the defect began in another form. At the full cutoff and with opposite finite differences, 12 hops' r²SCAN prefactors moved by 0.08 of a decade (root mean square; 20%), but the harmonic approximation itself wasn't tested. Converged again in cells eight times as large, in r²SCAN at the lower cutoff, 61 barriers moved by 0.10 eV (root mean square; 12% of their mean), and most where the defect rearranges the film widely. Nine more had saddles whose filled level lay over r²SCAN's conduction edge or within 0.3 eV of it, and at least four of those ionised. Even with their electrons kept at the defect, the nine fell by 25% on average (17% in HSE06 at those structures), and two by over 75%. At the same structures, 31 r²SCAN barriers differed in VASP by 0.05 eV (root mean square; 6%). Against the RPA at the same structures, 36 barriers of defects with H were on average 12% lower in r²SCAN, and 7 to 8% in HSE06 and DD-PBE0, while HISS's scattered by 12%. For 24 of bare vacancies, the root mean square difference was 5% in HSE06 and DD-PBE0, 10% in r²SCAN and 14% in HISS. ", "lab_check": "We found no measurement of single hops in a film, or of H⁻'s, so only H⁺'s long-range diffusion was tested. For H⁺ in crystalline In₂O₃, HSE06's diffusivity at 450 °C was 6 times the measured one, within our bar of 30 times, but its activation energy was 44% (0.21 eV) too high, which misses our bar of 25%. In amorphous InGaZnO₄, HSE06's diffusivity (a geometric mean of eight cells) was off from four measured ones by a factor of 12 (from the logarithms' root mean square), within the bar of 30, being about 12 times too low at 100 °C and 19 times too high at 400. Its activation energy was 54% (0.44 eV) over the slope through those four, which misses the bar of 25%, and the other methods' were 46 to 68% over. The search was widened after the first comparison, in which HSE06 had a factor of 14 and 61%. The four are from one study, by way of a later paper's figure, of films rich in H whose ratio we took to be 1:1:1, and don't lie on one line: deuterium's slope up to 200 °C is 0.89 eV, and H's from 300 °C is 1.29. In crystalline ZnO, where we set no bar as measured slopes disagree, HSE06's diffusivity at 300 °C was about 85 times two measured ones, which traps may lower. Models of films' anneals and transistors' drift that were built on like calculations have missed their tests against measurements.", "cell": {"atoms": "In24 Ga24 Zn24 O96", "side_Å": 13.27, "film's_density_g/cm³": 5.53}, "site": "cell 6, site 164, an O that was chosen at random, apart from its cell's others", "charges": [{"charge": "+1", "start": {"hydrogen_is": "a hydroxyl", "hydrogen": [{"nearest_O_Å": 1.02, "next_O_Å": 1.55, "between_those_O_Å": 2.54, "nearest_O's_metals": "Zn at 1.98 Å (4 O), In at 2.15 Å (5 O), In at 2.49 Å (6 O)", "Bader_charge_e": 0.62}]}, "search": "32 relaxations at neighbouring places, 56 NEBs and 63 saddles", "hops": [{"hop": "the proton moves to another O", "saddles_on_the_way": 2, "H_moves_Å": [2.38], "film's_change": {"furthest_move": "In by 1.69 Å", "move_over_0.5_Å": "3 In, 5 O and 1 Ga", "bonds_broken": "4 In–O and 1 Ga–O", "bonds_made": "3 In–O"}, "saddle": {"its_unstable_mode_moves_most": "H", "hydrogen": [{"nearest_O_Å": 1.126, "next_O_Å": 1.35, "between_those_O_Å": 2.4, "nearest_O's_metals": "Zn at 1.89 Å (4 O), In at 2.12 Å (5 O), In at 2.45 Å (5 O)", "Bader_charge_e": 0.62}], "atoms_within_3.5_Å_of_the_moving_H_xyz": "H 0.00 0.00 0.00; O -0.57 -0.53 0.81; O 1.17 0.32 -0.60; In 1.81 -1.10 0.70; Zn -0.66 0.46 2.41; Zn 1.13 1.41 -2.11; In -2.40 -1.57 0.54; O 2.03 0.19 2.34; O 0.04 -0.96 -3.02; O -2.71 -0.96 -1.44; Zn -1.27 -2.08 -2.16; Zn -0.26 3.25 0.47; O -0.83 2.42 2.09; O -1.23 -3.11 -0.48; O 0.45 3.18 -1.36", "imaginary_wavenumber_cm⁻¹": 571}, "end": {"hydrogen_is": "a hydroxyl", "hydrogen": [{"nearest_O_Å": 0.969, "next_O_Å": 2.67, "between_those_O_Å": 3.01, "nearest_O's_metals": "Zn at 1.96 Å (4 O), In at 2.23 Å (5 O), In at 2.42 Å (5 O)", "Bader_charge_e": 0.59}]}, "end_over_the_start_eV": {"r²SCAN": 0.25, "HSE06": 0.28, "DD-PBE0": 0.3, "HISS": 0.36, "HSE06, relaxed": 0.28}, "barrier_eV": {"r²SCAN": 0.77, "HSE06": 0.78, "DD-PBE0": 0.83, "HISS": 0.94, "HSE06, relaxed": 0.77}, "barrier's_range_across_methods": {"eV": 0.17, "percent_of_their_mean": 21}, "zero-point_change_eV": -0.13, "rates": {"100 °C": {"prefactor_THz": 530.0, "log10_of_the_rate_per_second": {"r²SCAN": 4.4, "HSE06": 4.2, "DD-PBE0": 3.5, "HISS": 2.1, "HSE06, relaxed": 4.3}, "range_in_decades": 2.3, "H's_rate_over_D's": 2.8}, "250 °C": {"prefactor_THz": 220.0, "log10_of_the_rate_per_second": {"r²SCAN": 7.0, "HSE06": 6.9, "DD-PBE0": 6.3, "HISS": 5.3, "HSE06, relaxed": 6.9}, "range_in_decades": 1.7, "H's_rate_over_D's": 2.1}, "400 °C": {"prefactor_THz": 140.0, "log10_of_the_rate_per_second": {"r²SCAN": 8.4, "HSE06": 8.3, "DD-PBE0": 7.9, "HISS": 7.1, "HSE06, relaxed": 8.4}, "range_in_decades": 1.3, "H's_rate_over_D's": 1.8}}}, {"hop": "the proton moves to another O", "saddles_on_the_way": 2, "H_moves_Å": [3.59], "film's_change": {"furthest_move": "O by 0.65 Å", "move_over_0.5_Å": "2 O"}, "saddle": {"its_unstable_mode_moves_most": "H", "hydrogen": [{"nearest_O_Å": 1.19, "next_O_Å": 1.25, "between_those_O_Å": 2.41, "nearest_O's_metals": "Zn at 1.92 Å (4 O), In at 2.07 Å (5 O), In at 2.36 Å (6 O)", "Bader_charge_e": 0.63}], "atoms_within_3.5_Å_of_the_moving_H_xyz": "H 0.00 0.00 0.00; O 0.48 -1.09 -0.07; O -0.62 1.05 -0.24; Zn 0.02 -0.89 -1.93; Zn -1.66 1.38 1.31; Ga 0.14 2.76 -0.42; O 1.93 -0.10 -2.04; In 0.05 -2.63 1.24; In 2.82 -0.94 -0.33; O 2.84 0.14 1.52; O -1.09 0.01 -3.21; O 0.64 -1.64 2.97", "imaginary_wavenumber_cm⁻¹": 724}, "end": {"hydrogen_is": "a hydroxyl", "hydrogen": [{"nearest_O_Å": 0.974, "next_O_Å": 2.57, "between_those_O_Å": 3.53, "nearest_O's_metals": "Ga at 2.00 Å (4 O), Zn at 2.05 Å (4 O), Zn at 2.32 Å (4 O)", "Bader_charge_e": 0.59}]}, "end_over_the_start_eV": {"r²SCAN": 0.55, "HSE06": 0.6, "DD-PBE0": 0.58, "HISS": 0.57, "HSE06, relaxed": 0.61}, "barrier_eV": {"r²SCAN": 0.84, "HSE06": 0.85, "DD-PBE0": 0.85, "HISS": 0.85, "HSE06, relaxed": 0.86}, "barrier's_range_across_methods": {"eV": 0.02, "percent_of_their_mean": 3}, "zero-point_change_eV": -0.11, "other_saddles_that_slow_it": [{"over_r²SCAN's_highest_eV": {"r²SCAN": -0.18, "HSE06": -0.17, "DD-PBE0": -0.17, "HISS": -0.17}, "imaginary_wavenumber_cm⁻¹": 235, "zero-point_change_eV": -0.02, "prefactor_THz": {"100 °C": 19.0, "250 °C": 23.0, "400 °C": 27.0}}], "rates": {"100 °C": {"prefactor_THz": 520.0, "log10_of_the_rate_per_second": {"r²SCAN": 3.4, "HSE06": 3.1, "DD-PBE0": 3.1, "HISS": 3.2, "HSE06, relaxed": 3.0}, "range_in_decades": 0.3, "H's_rate_over_D's": 2.6}, "250 °C": {"prefactor_THz": 230.0, "log10_of_the_rate_per_second": {"r²SCAN": 6.2, "HSE06": 6.1, "DD-PBE0": 6.1, "HISS": 6.1, "HSE06, relaxed": 6.0}, "range_in_decades": 0.3, "H's_rate_over_D's": 2.0}, "400 °C": {"prefactor_THz": 150.0, "log10_of_the_rate_per_second": {"r²SCAN": 7.8, "HSE06": 7.7, "DD-PBE0": 7.7, "HISS": 7.7, "HSE06, relaxed": 7.6}, "range_in_decades": 0.2, "H's_rate_over_D's": 1.7}}, "notes": ["Its rates, and H's over D's (in r²SCAN), count the other saddle given too, while the barrier and the prefactor beside them are those of r²SCAN's highest alone. A height over it is from single points at both saddles, as the search left them, with spin tested only at a narrow gap. Relaxed HSE06 takes HSE06's."]}, {"hop": "the proton moves to another O", "saddles_on_the_way": 2, "H_moves_Å": [5.3], "film's_change": {"furthest_move": "O by 1.44 Å", "move_over_0.5_Å": "2 O and 1 Zn", "bonds_broken": "2 Zn–O", "bonds_made": "1 In–O"}, "saddle": {"its_unstable_mode_moves_most": "H", "hydrogen": [{"nearest_O_Å": 1.178, "next_O_Å": 1.26, "between_those_O_Å": 2.44, "nearest_O's_metals": "Zn at 1.93 Å (4 O), In at 2.13 Å (4 O), In at 2.51 Å (6 O)", "Bader_charge_e": 0.6}], "atoms_within_3.5_Å_of_the_moving_H_xyz": "H 0.00 0.00 0.00; O -0.70 -0.82 0.47; O 0.80 0.79 -0.58; Zn -2.06 0.28 -0.35; In 2.12 -0.02 0.84; O 1.95 -1.61 -0.64; Zn 1.27 -0.52 -2.26; In 0.70 -2.90 0.34; O -2.20 1.98 0.64; O 1.39 -1.52 2.25; In 0.54 2.48 -1.82; In -1.32 -1.63 2.34; O 1.64 1.06 2.61; O -0.23 -1.56 -2.88; O -2.49 1.00 -2.07", "imaginary_wavenumber_cm⁻¹": 776}, "end": {"hydrogen_is": "a hydroxyl", "hydrogen": [{"nearest_O_Å": 0.978, "next_O_Å": 1.9, "between_those_O_Å": 2.61, "nearest_O's_metals": "In at 2.12 Å (6 O), In at 2.18 Å (5 O)", "Bader_charge_e": 0.59}]}, "end_over_the_start_eV": {"r²SCAN": 0.26, "HSE06": 0.3, "DD-PBE0": 0.32, "HISS": 0.34, "HSE06, relaxed": 0.3}, "barrier_eV": {"r²SCAN": 1.1, "HSE06": 1.12, "DD-PBE0": 1.13, "HISS": 1.15, "HSE06, relaxed": 1.12}, "barrier's_range_across_methods": {"eV": 0.05, "percent_of_their_mean": 5}, "zero-point_change_eV": -0.12, "rates": {"100 °C": {"prefactor_THz": 610.0, "log10_of_the_rate_per_second": {"r²SCAN": -0.1, "HSE06": -0.3, "DD-PBE0": -0.4, "HISS": -0.8, "HSE06, relaxed": -0.3}, "range_in_decades": 0.7, "H's_rate_over_D's": 3.1}, "250 °C": {"prefactor_THz": 270.0, "log10_of_the_rate_per_second": {"r²SCAN": 3.8, "HSE06": 3.7, "DD-PBE0": 3.6, "HISS": 3.3, "HSE06, relaxed": 3.7}, "range_in_decades": 0.5, "H's_rate_over_D's": 2.3}, "400 °C": {"prefactor_THz": 180.0, "log10_of_the_rate_per_second": {"r²SCAN": 6.0, "HSE06": 5.9, "DD-PBE0": 5.8, "HISS": 5.6, "HSE06, relaxed": 5.9}, "range_in_decades": 0.4, "H's_rate_over_D's": 1.9}}}], "notes": ["It also shifts to and from a neighbouring place, over less than 0.2 eV and with too low a barrier back to count as a hop.", "The search also has a saddle that r²SCAN converged from a structure to which HSE06 had carried a higher one."]}, {"charge": "−1", "start": {"hydrogen_is": "H on metal", "hydrogen": [{"nearest_O_Å": 2.503, "its_metals": "Zn at 1.66 Å (4 O), In at 1.87 Å (4 O)", "Bader_charge_e": -0.4}]}, "search": "22 relaxations at neighbouring places, 11 NEBs and 20 saddles", "ionising": "It can give electrons to the conduction band, as it becomes a hydroxyl. In r²SCAN the lowest such way found has its top 0.75 eV over the start. That is only an upper bound, and has no rate, since the band lies well over its true edge at this k-point.", "hops": [{"hop": "H moves among the metals", "saddles_on_the_way": 1, "H_moves_Å": [2.61], "film's_change": {"furthest_move": "O by 1.05 Å", "move_over_0.5_Å": "2 O", "bonds_broken": "1 In–O and 1 Zn–O", "bonds_made": "1 In–O"}, "saddle": {"its_unstable_mode_moves_most": "H", "hydrogen": [{"nearest_O_Å": 2.49, "its_metals": "In at 1.94 Å (5 O)", "Bader_charge_e": -0.45}], "atoms_within_3.5_Å_of_the_moving_H_xyz": "H 0.00 0.00 0.00; In -1.47 0.69 -1.06; Zn -1.71 -0.66 1.66; O -1.06 1.25 1.87; O -0.55 -0.87 -2.34; O -0.09 2.37 -1.04; In 1.78 1.54 -1.09; O -2.60 -1.07 -0.16; Ga 1.11 -1.59 -2.10; O 1.23 -2.00 1.79; Zn -0.15 2.85 0.79; O 2.42 -0.34 -1.73", "imaginary_wavenumber_cm⁻¹": 211}, "end": {"hydrogen_is": "H on metal", "hydrogen": [{"nearest_O_Å": 2.663, "its_metals": "In at 1.79 Å (4 O)", "Bader_charge_e": -0.4}]}, "end_over_the_start_eV": {"r²SCAN": 0.11, "HSE06": 0.18, "DD-PBE0": 0.2, "HISS": 0.27, "HSE06, relaxed": 0.18}, "barrier_eV": {"r²SCAN": 0.56, "HSE06": 0.62, "DD-PBE0": 0.65, "HISS": 0.77, "HSE06, relaxed": 0.62}, "barrier's_range_across_methods": {"eV": 0.2, "percent_of_their_mean": 31}, "zero-point_change_eV": -0.1, "rates": {"100 °C": {"prefactor_THz": 77.0, "log10_of_the_rate_per_second": {"r²SCAN": 6.3, "HSE06": 5.5, "DD-PBE0": 5.1, "HISS": 3.5, "HSE06, relaxed": 5.5}, "range_in_decades": 2.7, "H's_rate_over_D's": 1.7}, "250 °C": {"prefactor_THz": 43.0, "log10_of_the_rate_per_second": {"r²SCAN": 8.2, "HSE06": 7.7, "DD-PBE0": 7.3, "HISS": 6.3, "HSE06, relaxed": 7.6}, "range_in_decades": 2.0, "H's_rate_over_D's": 1.4}, "400 °C": {"prefactor_THz": 32.0, "log10_of_the_rate_per_second": {"r²SCAN": 9.3, "HSE06": 8.9, "DD-PBE0": 8.6, "HISS": 7.8, "HSE06, relaxed": 8.8}, "range_in_decades": 1.5, "H's_rate_over_D's": 1.3}}}, {"hop": "from H on metal to a hydroxyl", "saddles_on_the_way": 1, "H_moves_Å": [1.72], "film's_change": {"furthest_move": "Zn by 0.54 Å", "move_over_0.5_Å": "1 Zn", "bonds_broken": "1 Zn–O"}, "saddle": {"its_unstable_mode_moves_most": "H", "hydrogen": [{"nearest_O_Å": 1.405, "next_O_Å": 2.79, "between_those_O_Å": 2.99, "nearest_O's_metals": "Zn at 2.01 Å (4 O), In at 2.12 Å (6 O), In at 2.15 Å (6 O)", "its_metals": "Zn at 1.76 Å (3 O), In at 2.05 Å (4 O)", "Bader_charge_e": -0.07}], "atoms_within_3.5_Å_of_the_moving_H_xyz": "H 0.00 0.00 0.00; O 0.12 1.09 0.88; Zn -0.90 -1.45 0.43; In -0.44 0.33 -1.97; In -1.90 1.70 1.06; Zn 1.06 2.55 -0.15; O 1.14 1.73 -1.86; O -2.45 -0.30 1.33; O -2.22 1.30 -1.11; O -2.17 -2.12 -0.98; O -0.43 -2.57 1.87; In 0.81 1.46 2.88; O 2.27 -2.31 0.79; O 0.67 -1.11 -3.11", "imaginary_wavenumber_cm⁻¹": 1238}, "end": {"hydrogen_is": "a hydroxyl", "hydrogen": [{"nearest_O_Å": 0.983, "next_O_Å": 2.79, "between_those_O_Å": 2.93, "nearest_O's_metals": "Zn at 2.12 Å (4 O), In at 2.17 Å (6 O), In at 2.19 Å (6 O)", "Bader_charge_e": 0.51}], "trapped_electrons": {"of_the_highest_filled_level": "In with 4 O has 16% (and gains 0.54 e), Zn with 3 O has 14% (and gains 0.39 e)", "closest_of_those_metals": "In–Zn at 2.88 Å, against 3.24 in the perfect film"}}, "end_over_the_start_eV": {"r²SCAN": 0.2, "HSE06": 0.19, "DD-PBE0": 0.24, "HISS": 0.37, "HSE06, relaxed": 0.17}, "barrier_eV": {"r²SCAN": 0.76, "HSE06": 0.81, "DD-PBE0": 0.86, "HISS": 0.99, "HSE06, relaxed": 0.81}, "barrier's_range_across_methods": {"eV": 0.23, "percent_of_their_mean": 28}, "zero-point_change_eV": -0.07, "rates": {"100 °C": {"prefactor_THz": 94.0, "log10_of_the_rate_per_second": {"HSE06": 3.0, "DD-PBE0": 2.4, "HISS": 0.6, "HSE06, relaxed": 3.1}, "range_in_decades": 2.5, "H's_rate_over_D's": 3.9}, "250 °C": {"prefactor_THz": 32.0, "log10_of_the_rate_per_second": {"HSE06": 5.7, "DD-PBE0": 5.2, "HISS": 4.0, "HSE06, relaxed": 5.7}, "range_in_decades": 1.8, "H's_rate_over_D's": 2.2}, "400 °C": {"prefactor_THz": 21.0, "log10_of_the_rate_per_second": {"HSE06": 7.3, "DD-PBE0": 6.9, "HISS": 5.9, "HSE06, relaxed": 7.3}, "range_in_decades": 1.4, "H's_rate_over_D's": 1.8}}, "notes": ["At the saddle, in r²SCAN, the highest filled level lies over the conduction edge or within 0.3 eV of it, so in a larger cell the band may take its electrons.", "At the end, in r²SCAN and HSE06, the highest filled level lies over the conduction edge or within 0.3 eV of it, so in a larger cell the band may take its electrons."]}]}], "note_on_the_runs": "A run of rough relaxations has up to four, with the time of all and the steps of the longest.", "run_times": ["rough r²SCAN relaxations of a search, in our DFT code, 15 runs (169 atoms): 78 to 571 s each on 8 vCPUs (AMD EPYC, Intel Xeon).", "rough r²SCAN bands, with their saddles and descents, in our DFT code, 67 runs (169 atoms): 156 to 2,811 s each on 8 vCPUs (AMD EPYC, Intel Xeon).", "r²SCAN saddle search and single point, in our DFT code, 7 runs (169 atoms): 286 to 858 s each on 8 vCPUs (AMD EPYC, Intel Xeon).", "HSE06 saddle search and single point, in our DFT code, 5 runs (169 atoms): 31 to 73 s each on one H200.", "a rough r²SCAN saddle and its descents, in our DFT code (169 atoms): 4,354 s on 4 vCPUs (Intel Xeon).", "single points in HSE06, DD-PBE0, HISS, with the search for lower states, in our DFT code (169 atoms): 40 s on one H100.", "HSE06 saddle search and single point, in our DFT code (169 atoms): 31 s on one H100.", "r²SCAN relaxation and single point, in our DFT code, 5 runs (169 atoms): 245 to 365 s each on 8 vCPUs (AMD EPYC).", "single points in HSE06, DD-PBE0, HISS, with the search for lower states, in our DFT code, 9 runs (169 atoms): 39 to 108 s each on one H200.", "HSE06 relaxation and single point, in our DFT code, 4 runs (169 atoms): 23 to 37 s each on one H200.", "the whole cell's rough r²SCAN force constants, by finite differences, in our DFT code, 5 runs (169 atoms): 168 to 234 s each on one H200.", "the whole cell's rough r²SCAN force constants, by finite differences, in our DFT code, 3 runs (169 atoms): 191 to 228 s each on one H100.", "HSE06 relaxation and single point, in our DFT code (169 atoms): 25 s on one H100.", "single points in r²SCAN, HSE06, DD-PBE0, HISS, with the search for lower states, in our DFT code, 2 runs (169 atoms): 46 to 59 s each on one H100."]}